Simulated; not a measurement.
{"formula": "CdAl4Sb4S", "space_group": "R3m", "property": "refractive index and optical absorption", "method": {"name": "r²SCAN+rVV10 by independent particles, moved to HSE06's gap, without excitons, local fields, phonons or spin–orbit coupling", "program": "dft", "known_error": "In our tests on 54 crystals with direct gaps over 1.2 eV, it missed the refractive index measured below the gap by 3% on average, while Abbe numbers were about a quarter too high, and absorption near the edge was often only half the measured."}, "notes": ["If p, d or f levels of Sb form a band edge, spin–orbit coupling mixes them, which can shrink the spread between polarisations.", "The onsets share the error of HSE06's gap. In our tests on 150 semiconductors to which it gave 1 to 4 eV, HSE06 missed the measured gap by 0.3 eV on average, and was up to about 1 eV too narrow in ionic ones.", "The remaining notes are on the crystal's structure and ground state.", "Without spin–orbit coupling, a narrow gap in r²SCAN+rVV10 of a compound of Sb, Te, Hg or Tl can be too wide as well as too narrow.", "With spin–orbit coupling a gap in r²SCAN+rVV10 is usually too narrow, so it needn't be nearer the real one than the gap without."], "caution": "Some of these results are doubtful; see the notes after them.", "values": {"refractive_index_at_long_wavelengths": 2.98, "electronic_permittivity": 8.91, "refractive_index_at_589_nm": 3.39, "refractive_index_at_589_nm_by_polarisation": {"across c": 3.37, "along c": 3.43}, "birefringence_at_long_wavelengths": 0.02, "birefringence_at_589_nm": 0.055, "abbe_number": null, "onset_of_direct_absorption_at_1_per_μm_eV": 1.77, "onset_above_band_gap_eV": 0.42, "onset_of_direct_absorption_at_10_per_μm_eV": 2.94, "direct_absorption_at_589_nm_per_μm": 2.5, "efficiency_of_an_ideal_solar_cell_0.5_μm_thick_by_direct_absorption_percent": 22.2}, "structure": {"cell": {"a": 4.325, "c": 52.529}, "sites": [["Cd", "3a", 0, 0, 0], ["Al", "3a", 0, 0, 0.1961], ["Al", "3a", 0, 0, 0.3936], ["Al", "3a", 0, 0, 0.5973], ["Al", "3a", 0, 0, 0.7948], ["Sb", "3a", 0, 0, 0.1452], ["Sb", "3a", 0, 0, 0.5465], ["Sb", "3a", 0, 0, 0.744], ["Sb", "3a", 0, 0, 0.9475], ["S", "3a", 0, 0, 0.3504]], "relaxed_in": "r²SCAN+rVV10", "starting_structure": "a calculated one, made by putting other elements into a structure from the Materials Project or the Crystallography Open Database and relaxing it with the learned potential PET-OMat"}, "ground_state": {"method": "r²SCAN+rVV10", "program": "dft", "energy_above_hull_meV_per_atom": 17, "magnetic_order": "none"}, "notes_on_the_results": {"notes": ["Every transition is moved up by 0.36 eV, which makes the least direct gap 1.35 eV, as in HSE06. That is also its band gap.", "The transition across r²SCAN+rVV10's least direct gap, at Γ, is allowed: its Kane energy 2|p|²/m is 1.1 eV, as a mean over polarisations (1.6 across c and 0.00 along c). That is summed over the 2 transitions within about 0.03 eV of the lowest.", "Direct absorption that is under 1 per μm, but can still matter in a thick piece, begins at the least direct gap of 1.35 eV.", "Some polarisation reaches 1 per μm at 1.73 eV, and at 2.32 eV all of them do, a spread of 0.60 eV. By axis, it is first reached at 2.32 eV across c and 1.73 eV along c.", "Up to 8 eV, the mean ε₂, smoothed, has a peak of 23 at 4.4 eV.", "Light of 589 nm lies above the direct gap, so the index there is the real part of a complex one, which we haven't tested and which can change fast with the wavelength. The mean index rises by 0.2988 from 656 to 486 nm, for an Abbe number of 8.0, which doesn't count, since the crystal absorbs at or near those wavelengths.", "Sunlight (AM1.5G) offers 34.8 mA/cm² above the band gap of 1.35 eV, of which a film 500 nm thick on a mirror, with no reflection at its front, absorbs 23.2. With only the radiative loss of a perfect absorber with that gap, a film's efficiency would be 22.2%.", "Spin–orbit coupling, which is left out, narrows the least direct gap by 0.22 eV, and may move the onsets by as much. The absorption at 589 nm could then be much stronger."]}, "run_times": {"this_property": ["HSE06 single point (10 atoms, 64 k-points): 59 s on 16 vCPUs (AMD EPYC).", "r²SCAN+rVV10 single point with independent-particle optics, 2 runs (10 atoms, 128 k-points): 32 s (1 k-point for the optics, 16 empty bands) and 5.6 min (51 empty bands) on 4 vCPUs (AMD EPYC).", "Together these used 40 vCPU-minutes."]}}